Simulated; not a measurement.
{"series": "Al(CH3)2(Cp)* → Al(CH3)2* + (Cp)* (Cp is cyclopentadienyl, C5H5), on the clean faces of conductors", "what_changes": "the face", "about": "These values are gathered from the members' own records, and the series may have further members that aren't given here. A pair of members is compared in the methods that have both. The methods disagree on it if two put it in opposite orders, each by more than any stated margin, and it's otherwise too close to tell if one is within that margin. Signs are counted likewise. A percentage is null where the mean size is within the margin. Agreement between methods doesn't show that they're right.", "quantities": [{"quantity": "the reaction's energy, in eV", "methods_and_checks": ["Plane-wave PAW DFT. rev-vdW-DF2 made the structures and vibrations, from starts that learned potentials proposed, and r²SCAN+rVV10, optB88-vdW and RPBE are single points on those structures. optB88-vdW is close kin to rev-vdW-DF2, so their agreement shows little, and RPBE has no dispersion, so it binds large fragments too weakly. A star marks what is adsorbed. Each fragment is alone in its cell on a clean face, where a film that grows is crowded and rough. Energies are electronic, with no zero-point energy unless they say so. Against 9 binding energies of H, O and small molecules on Ru, Rh and Ir, derived from measurements, the mean absolute error was 0.33 eV (29% of the mean size) in rev-vdW-DF2, 0.49 (43%) in r²SCAN+rVV10, 0.33 (29%) in optB88-vdW and 0.29 (25%) in RPBE. In rev-vdW-DF2, all of them were too strong. RPBE's error is mostly that of NH₃ and two alkanes, which it binds too weakly or not at all. In rev-vdW-DF2, 7 differences between them of over 0.2 eV (0.61 on average) were 25% off, and 100% had the right sign. So rev-vdW-DF2 missed our pass mark (0.2 eV and 25%, with differences under 50% off and 85% right in sign). Trends between faces are barely tested. No measured case had a halogen, a precursor or a large ligand, or was on Mo or a compound. In all 26 whole reactions that were checked against tabulated enthalpies (of metal halides, carbonyls and RuO₄), all four methods put the way from the gaseous precursor to the film too far uphill, by a mean 1.6 to 1.9 eV a molecule (47% to 57% of the mean size). Their spread doesn't show this error, and how it's shared among the steps is unknown."], "members": [{"member": "Al₃Sc(111)", "rev-vdW-DF2": -1.03, "r²SCAN+rVV10": -1.04, "optB88-vdW": -0.97, "RPBE": -1.09}, {"member": "Al₃Ta(110)", "rev-vdW-DF2": 0.07, "r²SCAN+rVV10": 0.2, "optB88-vdW": 0.02, "RPBE": -0.2}, {"member": "CoAl(110)", "note": "Al(CH3)2(Cp)* has a ring that lies on the slab, and holds its Al by only one carbon, so it's well on the way to splitting.", "rev-vdW-DF2": -0.57, "r²SCAN+rVV10": -0.37, "optB88-vdW": -0.73, "RPBE": -0.97}, {"member": "D0₂₃-ZrAl₃(110)", "rev-vdW-DF2": -0.19, "optB88-vdW": -0.2, "RPBE": -0.45}, {"member": "IrAl(110)", "note": "Al(CH3)2(Cp)* has a ring that lies on the slab, and holds its Al by only one carbon, so it's well on the way to splitting.", "rev-vdW-DF2": 0.26, "r²SCAN+rVV10": 0.39, "optB88-vdW": 0.19, "RPBE": 0.0}, {"member": "NiAl(100)", "note": "Al(CH3)2(Cp)* has a ring that lies on the slab, and holds its Al by only one carbon, so it's well on the way to splitting.", "rev-vdW-DF2": -0.59, "r²SCAN+rVV10": -0.73, "optB88-vdW": -0.51, "RPBE": -0.81}, {"member": "NiAl(110)", "note": "Al(CH3)2(Cp)* has a ring that lies on the slab, and holds its Al by only one carbon, so it's well on the way to splitting.", "rev-vdW-DF2": -0.19, "optB88-vdW": -0.19, "RPBE": -0.37}, {"member": "Ni₂Al₃(10-11)", "note": "Al(CH3)2(Cp)* has a ring that lies on the slab, and holds its Al by only one carbon, so it's well on the way to splitting.", "rev-vdW-DF2": -0.43, "r²SCAN+rVV10": -0.55, "optB88-vdW": -0.4, "RPBE": -0.71}, {"member": "RhAl(110)", "note": "Al(CH3)2(Cp)* has a ring that lies on the slab, and holds its Al by only one carbon, so it's well on the way to splitting.", "rev-vdW-DF2": 0.12, "r²SCAN+rVV10": 0.2, "optB88-vdW": 0.06}, {"member": "RuAl(100)", "note": "Al(CH3)2(Cp)* has a ring that lies on the slab, and holds its Al by only one carbon, so it's well on the way to splitting.", "rev-vdW-DF2": 0.15, "r²SCAN+rVV10": 0.13}, {"member": "RuAl(110)", "note": "Al(CH3)2(Cp)* has a ring that lies on the slab, and holds its Al by only one carbon, so it's well on the way to splitting.", "rev-vdW-DF2": -0.24, "r²SCAN+rVV10": -0.28, "optB88-vdW": -0.19, "RPBE": -0.52}, {"member": "γ-TiAl(110)", "rev-vdW-DF2": -0.04, "r²SCAN+rVV10": 0.07, "optB88-vdW": -0.08, "RPBE": -0.27}, {"member": "η₂-CuAl(001)", "rev-vdW-DF2": -0.24, "optB88-vdW": -0.21, "RPBE": -0.23}, {"member": "θ-CuAl₂(001)", "note": "Al(CH3)2(Cp)* has a ring that lies on the slab, and holds its Al by only one carbon, so it's well on the way to splitting.", "rev-vdW-DF2": -0.27, "optB88-vdW": -0.25, "RPBE": -0.61}, {"member": "θ-CuAl₂(101)", "rev-vdW-DF2": -0.06, "r²SCAN+rVV10": -0.12, "optB88-vdW": -0.02, "RPBE": -0.13}]}, {"quantity": "the barrier, as the rise from the reactants to the highest of them, the top and the products, in eV", "methods_and_checks": ["Plane-wave PAW DFT. rev-vdW-DF2 made the structures and vibrations, from starts that learned potentials proposed, and r²SCAN+rVV10, optB88-vdW and RPBE are single points on those structures. optB88-vdW is close kin to rev-vdW-DF2, so their agreement shows little, and RPBE has no dispersion, so it binds large fragments too weakly. A star marks what is adsorbed. Each fragment is alone in its cell on a clean face, where a film that grows is crowded and rough. Energies are electronic, with no zero-point energy unless they say so. Against 15 barriers of small molecules on Ru, Rh, Ir and NiAl, derived from measurements (three are those of functionals that match molecular beams, one of them RPBE), the mean absolute error was 0.41 eV (46% of the mean size) in rev-vdW-DF2, 0.50 (55%) in r²SCAN+rVV10, 0.35 (39%) in optB88-vdW and 0.16 (18%) in RPBE. On average rev-vdW-DF2 put the 7 from the gas 0.56 eV (77%) too low, the 5 splittings on the surface 0.29 eV (31%) too low and the 3 recombinations 0.28 eV (22%) too high. In rev-vdW-DF2, 29 differences between them of over 0.2 eV (0.87 on average) were 58% off, and 86% had the right sign. So rev-vdW-DF2 missed our pass mark (0.2 eV and 25%, with differences under 50% off and 85% right in sign). RPBE met it. Trends between faces are barely tested. No measured case had a halogen, a precursor or a large ligand, or was on Mo or a silicide. In all 26 whole reactions that were checked against tabulated enthalpies (of metal halides, carbonyls and RuO₄), all four methods put the way from the gaseous precursor to the film too far uphill, by a mean 1.6 to 1.9 eV a molecule (47% to 57% of the mean size). Their spread doesn't show this error, and how it's shared among the steps is unknown."], "members": [{"member": "Al₃Sc(111)", "r²SCAN+rVV10": 0.19, "RPBE": 0.14}, {"member": "Al₃Ta(110)", "rev-vdW-DF2": 0.39, "r²SCAN+rVV10": 0.46, "optB88-vdW": 0.37, "RPBE": 0.32}, {"member": "CoAl(110)", "note": "Further bonds part past its top. Al(CH3)2(Cp)* has a ring that lies on the slab, and holds its Al by only one carbon, so it's well on the way to splitting. ", "r²SCAN+rVV10": 0.2}, {"member": "D0₂₃-ZrAl₃(110)", "r²SCAN+rVV10": 0.48, "optB88-vdW": 0.4, "RPBE": 0.36}, {"member": "IrAl(110)", "note": "Al(CH3)2(Cp)* has a ring that lies on the slab, and holds its Al by only one carbon, so it's well on the way to splitting.", "rev-vdW-DF2": 0.57, "r²SCAN+rVV10": 0.69, "optB88-vdW": 0.49, "RPBE": 0.46}, {"member": "NiAl(100)", "note": "In DFT a rough band between a minimum of the reactants and one of the products showed no saddle above both, so the top is the highest minimum on it. Al(CH3)2(Cp)* has a ring that lies on the slab, and holds its Al by only one carbon, so it's well on the way to splitting.", "r²SCAN+rVV10": 0.11, "optB88-vdW": 0.19, "RPBE": 0.05}, {"member": "NiAl(110)", "note": "In DFT a rough band between a minimum of the reactants and one of the products showed no saddle above both, so the top is the highest minimum on it. Al(CH3)2(Cp)* has a ring that lies on the slab, and holds its Al by only one carbon, so it's well on the way to splitting.", "rev-vdW-DF2": 0.05, "r²SCAN+rVV10": 0.1, "optB88-vdW": 0.01, "RPBE": 0.0}, {"member": "Ni₂Al₃(10-11)", "note": "Al(CH3)2(Cp)* has a ring that lies on the slab, and holds its Al by only one carbon, so it's well on the way to splitting.", "rev-vdW-DF2": 0.08, "r²SCAN+rVV10": 0.11, "optB88-vdW": 0.09, "RPBE": 0.0}, {"member": "RhAl(110)", "note": "On the lowest proposed path DFT couldn't converge this step's saddle, so the barrier is only an estimate, which may be too high or too low. Al(CH3)2(Cp)* has a ring that lies on the slab, and holds its Al by only one carbon, so it's well on the way to splitting.", "rev-vdW-DF2": 0.31, "r²SCAN+rVV10": 0.44, "RPBE": 0.13}, {"member": "RuAl(100)", "note": "Al(CH3)2(Cp)* has a ring that lies on the slab, and holds its Al by only one carbon, so it's well on the way to splitting.", "rev-vdW-DF2": 0.19, "optB88-vdW": 0.21, "RPBE": 0.13}, {"member": "RuAl(110)", "note": "Further bonds part past its top. Al(CH3)2(Cp)* has a ring that lies on the slab, and holds its Al by only one carbon, so it's well on the way to splitting.", "rev-vdW-DF2": 0.43, "optB88-vdW": 0.43, "RPBE": 0.38}, {"member": "γ-TiAl(110)", "note": "On the lowest proposed path DFT couldn't converge this step's saddle, so the barrier is only an estimate, which may be too high or too low. Further bonds part past its top.", "rev-vdW-DF2": 0.35, "r²SCAN+rVV10": 0.37, "optB88-vdW": 0.37, "RPBE": 0.38}, {"member": "η₂-CuAl(001)", "rev-vdW-DF2": 0.11, "r²SCAN+rVV10": 0.23, "optB88-vdW": 0.08, "RPBE": 0.26}, {"member": "θ-CuAl₂(001)", "note": "Al(CH3)2(Cp)* has a ring that lies on the slab, and holds its Al by only one carbon, so it's well on the way to splitting.", "r²SCAN+rVV10": 0.27, "optB88-vdW": 0.09, "RPBE": 0.0}, {"member": "θ-CuAl₂(101)", "rev-vdW-DF2": 0.37, "r²SCAN+rVV10": 0.34, "optB88-vdW": 0.37, "RPBE": 0.31}]}]}